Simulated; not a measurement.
{"material": "Sr on GaP(110)", "family": "semiconductors under one contact", "design": {"semiconductor": "GaP", "face": "(110)", "contact": "Sr"}, "name": "Sr on GaP(110)", "semiconductor": "GaP", "semiconductor_face": "(110)", "contact": "Sr", "contact_structure": "fcc", "contact_space_group": "Fm-3m", "spin": "none, so any magnetic order is left out", "terminating_element": null, "segregated_element": null, "method": "Periodic cells of alternating semiconductor and contact, each with two interfaces and its own orientation of the contact, which takes the strain. The learned potential PET-MAD chose each cell's endings and arrangement. Our DFT code then relaxed all but the semiconductor's middle in r²SCAN (PAW, 480 eV). A barrier joins r²SCAN's Fermi level to the bulk's HSE06 band edges through the electrostatic potential in that middle, with spin–orbit coupling in the valence edge. It and the interface energy are means of the cell's two interfaces. The interface energy is against the bulk semiconductor and the strained contact, whose strain energy is the learned potential's, at the chemical potentials given, which are in the middle of any range that is left free, and against the pure element for any added atoms. That with no reservoir has each cell at the potentials that favour it least, of those that the two crystals allow. A relaxation has settled once its forces are under 0.12 eV/Å and the next step promises under 0.03 eV, or once they are under 0.35 eV/Å and two steps have gained under 0.03 eV.", "check_against_measurements": {"summary": "The calculated electron barriers were compared with 84 published values, for cleanly laid metals and a few silicides on 16 semiconductors, and their difference between two semiconductors under one contact was 0.42 eV off (root mean square), or 0.38 eV without two partly finished cases. Diamond, SiC, GaN and ZnO were then set aside, as their barriers had been 0.6 to 1.2 eV off in separate checks of changing the contact, and on the other eleven it was 0.30 eV off, against 0.58 eV for predicting none, with barriers that were 0.16 eV too low on average, and nearly 0.4 eV on ZnS, ZnTe and CdTe. The difference between two contacts on one III–V crystal was worse than predicting none, and so was that between two nitrides or other such compounds on Si or Ge. On Ge, counting a later comparison, six of the seven contacts that were calculated under 0.35 eV measure 0.49 to 0.60. The ordered alloys, InAs, GaSb, AlSb, AlP, BP, BAs, BeTe, CdSe, the polar faces of CdS, compound contacts on any of these but Si and Ge, hole barriers, interface energies and the effect of changing the face are unchecked.", "properties": {"electron barrier": {"bar": "missed, with an error in a change of 0.42 eV, against a bar of 0.40 and 1.50 for predicting no change, once two partly finished cases are counted", "least_change_taken_as_resolved": "0.45 eV"}}, "failed": {"a barrier's change between two contacts on one III–V crystal": "an error in a change of 0.22 eV, against a bar of 0.40 and 0.17 for predicting no change", "a barrier's change between two nitrides or other such compounds on Si or Ge": "an error in a change of 0.36 eV, against a bar of 0.40 and 0.26 for predicting no change"}}, "notes": ["every interface is clean and at 0 K; the search lets the outer 3 to 4 Å of each crystal mix, which for a reactive metal can take up most or all of the contact, as that may be only 11 Å thick", "the search is short and can miss the lowest arrangement, and the barriers have no image lowering or band bending", "the k-mesh is shifted to leave out the zone's centre, so states at a band's very edge aren't sampled; a negative barrier means that the Fermi level lies in the band, and its size is rough", "VASP supplied the band edges' small steps from the k-mesh to the true extrema, and the spin–orbit shift"], "caution": "Some of these results are doubtful; see the notes after them.", "electron_barrier_eV": 1.07, "hole_barrier_eV": 1.16, "hse06_band_gap_eV": 2.23, "interface_energy_J_per_m2": -1.52, "interface_energy_with_no_reservoir_J_per_m2": -1.34, "values_are": "means over the cells", "cells_without_a_result": 0, "barrier_standard_error_eV": 0.21, "barrier_standard_error_is": "from the difference between a cell's two interfaces", "chemical_potentials_against_the_elements_eV": {"Ga": -0.53, "P": -0.53, "Sr": 0.0}, "cells": [{"contact_face": "(111)", "contact_strains_percent": [3.2, 1.1], "area_angstrom2": 84.0, "formula": "Ga50P53Sr25", "electron_barrier_eV": 1.26, "hole_barrier_eV": 0.97, "interface_energy_J_per_m2": -1.69, "rough_electron_barriers_at_the_semiconductors_upper_and_lower_faces_from_the_field_in_its_middle_eV": [1.74, 0.79], "depth_of_the_deepest_atom_whose_bonding_differs_from_the_bulks_angstrom": 3.7, "k_mesh": [4, 4, 1], "largest_force_eV_per_angstrom": 0.106, "relaxation_settled": true, "thickest_mixed_layer_angstrom": 3.5, "contact_atoms": 25, "contact_atoms_over_3.6_angstrom_from_the_semiconductors": 5, "structure_from_the_learned_potential": {"lattice_angstrom": [[-7.707, 0.0, 0.0], [-3.854, -10.9, 0.0], [2.064, 1.74, 39.547]], "species": ["P", "P", "P", "P", "P", "Sr", "Sr", "Sr", "Sr", "Sr", "Ga", "Ga", "P", "P", "P", "P", "Ga", "Ga", "Ga", "Ga", "Ga", "Ga", "Ga", "Ga", "P", "P", "P", "P", "Ga", "P", "Ga", "P", "Ga", "P", "Ga", "P", "Ga", "P", "Ga", "P", "Ga", "P", "Ga", "P", "Ga", "P", "Ga", "P", "Ga", "P", "Ga", "P", "Ga", "P", "Ga", "P", "Ga", "P", "Ga", "P", "Ga", "P", "Ga", "P", "Ga", "P", "Ga", "P", "Ga", "P", "Ga", "P", "Ga", "P", "Ga", "P", "Ga", "P", "Ga", "P", "Ga", "P", "Ga", "P", "P", "P", "P", "P", "Ga", "Ga", "Ga", "Ga", "Ga", "Ga", "P", "Ga", "Ga", "P", "P", "Ga", "Ga", "Sr", "P", "Sr", "Sr", "Sr", "Sr", "Ga", "Ga", "P", "P", "P", "P", "Sr", "Sr", "Sr", "Sr", "Sr", "Sr", "Sr", "Sr", "Sr", "Sr", "Sr", "Sr", "Sr", "Sr", "Sr"], "cartesian_positions_angstrom": [[-0.649, -0.9, -14.328], [-4.52, -3.037, -14.281], [-8.355, -5.29, -14.284], [-4.517, -7.414, -14.238], [-8.334, -9.628, -14.15], [-3.204, -5.14, -12.67], [-3.083, -0.932, -12.614], [-10.965, -9.618, -12.562], [-7.177, -3.136, -12.608], [-6.993, -7.497, -12.472], [-5.643, -1.278, -10.714], [-9.664, -7.144, -10.593], [-5.74, -9.546, -9.962], [-5.754, -4.086, -9.881], [-1.928, -3.823, -9.866], [-9.619, -9.374, -9.613], [-7.846, -5.407, -9.699], [-7.669, -0.057, -9.607], [-3.718, -5.397, -9.552], [-3.841, 0.064, -9.525], [-5.779, -8.209, -7.874], [-5.775, -2.788, -7.774], [-1.928, -2.71, -7.785], [-9.621, -8.11, -7.6], [-7.684, -6.758, -7.728], [-3.866, -6.781, -7.67], [-7.688, -1.372, -7.675], [-3.863, -1.354, -7.654], [-7.694, -5.444, -5.771], [-9.631, -9.545, -5.755], [-3.859, -5.429, -5.746], [-5.778, -9.514, -5.853], [-3.84, 0.011, -5.75], [-5.779, -4.08, -5.795], [-0.007, 0.006, -5.766], [-1.921, -4.078, -5.823], [-5.781, -2.725, -3.854], [-7.708, -6.812, -3.854], [-1.927, -2.725, -3.854], [-3.854, -6.812, -3.854], [-5.781, -8.175, -3.854], [-3.854, -1.362, -3.854], [-9.634, -8.175, -3.854], [-7.708, -1.362, -3.854], [-3.854, 0.0, -1.927], [-5.781, -4.088, -1.927], [0.0, 0.0, -1.927], [-1.927, -4.088, -1.927], [-3.854, -5.45, -1.927], [-5.781, -9.538, -1.927], [-7.708, -5.45, -1.927], [-9.634, -9.538, -1.927], [-5.781, -8.175, 0.0], [-3.854, -1.362, 0.0], [-9.634, -8.175, 0.0], [-7.708, -1.362, 0.0], [-1.927, -2.725, 0.0], [-3.854, -6.812, 0.0], [-5.781, -2.725, 0.0], [-7.708, -6.812, 0.0], [-3.854, -5.45, 1.927], [-5.781, -9.538, 1.927], [-7.708, -5.45, 1.927], [-9.634, -9.538, 1.927], [-7.708, 0.0, 1.927], [-1.927, -4.088, 1.927], [-3.854, 0.0, 1.927], [-5.781, -4.088, 1.927], [-1.927, -2.725, 3.854], [-3.854, -6.812, 3.854], [-5.781, -2.725, 3.854], [-7.708, -6.812, 3.854], [-9.634, -8.175, 3.854], [-7.708, -1.362, 3.854], [-5.781, -8.175, 3.854], [-3.854, -1.362, 3.854], [-7.712, -0.027, 5.775], [-1.924, -4.072, 5.826], [-3.863, -0.015, 5.797], [-5.813, -4.041, 5.82], [-7.687, -5.476, 5.825], [-9.635, -9.551, 5.752], [-3.874, -5.379, 5.724], [-5.777, -9.567, 5.744], [-3.841, -6.795, 7.563], [-3.937, -1.294, 7.791], [-7.803, -1.309, 7.756], [-7.557, -6.918, 7.758], [-9.594, -8.1, 7.595], [-1.998, -2.696, 7.777], [-5.835, -2.701, 7.806], [-5.566, -8.467, 7.802], [-4.486, -10.531, 9.374], [-3.666, -5.552, 9.517], [-9.996, -9.361, 9.508], [-7.804, -5.495, 9.639], [-4.213, -0.122, 9.877], [-5.674, -4.162, 9.776], [-1.894, -3.943, 9.793], [-2.732, -7.498, 11.071], [-5.253, -2.189, 11.21], [-5.834, -8.308, 10.981], [-8.292, -6.782, 11.684], [-2.086, -1.26, 12.096], [-10.233, -10.348, 12.195], [-3.133, -4.855, 12.551], [-7.04, -4.349, 12.598], [-3.71, -7.864, 13.788], [-5.056, -2.181, 13.711], [-4.958, -9.905, 13.978], [-4.382, -0.046, 14.222], [-5.186, -6.038, 14.471], [-9.065, -3.518, 14.601], [-10.478, -10.21, 16.032], [-7.349, -8.075, 14.475], [-10.498, -5.611, 16.207], [-6.537, -3.923, 16.176], [-2.438, -1.204, 16.021], [-5.106, -1.383, 19.746], [-5.048, -10.09, 19.832], [-8.895, -7.88, 19.555], [-5.084, -5.713, 19.92], [-8.971, -3.523, 19.824], [-3.748, -3.505, 23.789], [-7.596, -1.358, 23.743], [-7.573, -10.011, 23.8], [-3.76, -7.847, 23.796], [-7.59, -5.749, 23.842]]}, "structure_relaxed_in_r2scan": {"lattice_angstrom": [[-7.707, 0.0, 0.0], [-3.854, -10.9, 0.0], [2.064, 1.738, 39.571]], "species": ["P", "P", "P", "P", "P", "Sr", "Sr", "Sr", "Sr", "Sr", "Ga", "Ga", "P", "P", "P", "P", "Ga", "Ga", "Ga", "Ga", "Ga", "Ga", "Ga", "Ga", "P", "P", "P", "P", "Ga", "P", "Ga", "P", "Ga", "P", "Ga", "P", "Ga", "P", "Ga", "P", "Ga", "P", "Ga", "P", "Ga", "P", "Ga", "P", "Ga", "P", "Ga", "P", "Ga", "P", "Ga", "P", "Ga", "P", "Ga", "P", "Ga", "P", "Ga", "P", "Ga", "P", "Ga", "P", "Ga", "P", "Ga", "P", "Ga", "P", "Ga", "P", "Ga", "P", "Ga", "P", "Ga", "P", "Ga", "P", "P", "P", "P", "P", "Ga", "Ga", "Ga", "Ga", "Ga", "Ga", "P", "Ga", "Ga", "P", "P", "Ga", "Ga", "Sr", "P", "Sr", "Sr", "Sr", "Sr", "Ga", "Ga", "P", "P", "P", "P", "Sr", "Sr", "Sr", "Sr", "Sr", "Sr", "Sr", "Sr", "Sr", "Sr", "Sr", "Sr", "Sr", "Sr", "Sr"], "cartesian_positions_angstrom": [[-0.636, -0.902, -14.294], [-4.535, -3.014, -14.251], [-8.344, -5.296, -14.307], [-4.487, -7.415, -14.225], [-8.326, -9.614, -14.166], [-3.185, -5.139, -12.744], [-3.09, -0.899, -12.655], [-10.935, -9.63, -12.611], [-7.196, -3.162, -12.677], [-6.97, -7.493, -12.554], [-5.605, -1.499, -10.634], [-9.659, -7.103, -10.608], [-5.735, -9.579, -9.982], [-5.748, -4.059, -9.856], [-1.916, -3.806, -9.877], [-9.624, -9.367, -9.616], [-7.842, -5.373, -9.69], [-7.633, -0.057, -9.626], [-3.705, -5.362, -9.558], [-3.866, 0.092, -9.538], [-5.775, -8.235, -7.889], [-5.779, -2.793, -7.741], [-1.929, -2.717, -7.775], [-9.625, -8.108, -7.615], [-7.673, -6.765, -7.741], [-3.877, -6.78, -7.688], [-7.687, -1.376, -7.681], [-3.869, -1.355, -7.674], [-7.694, -5.452, -5.775], [-9.631, -9.539, -5.763], [-3.858, -5.439, -5.752], [-5.778, -9.512, -5.854], [-3.842, 0.011, -5.756], [-5.778, -4.089, -5.783], [-0.007, 0.007, -5.768], [-1.921, -4.083, -5.824], [-5.781, -2.725, -3.854], [-7.708, -6.812, -3.854], [-1.927, -2.725, -3.854], [-3.854, -6.812, -3.854], [-5.781, -8.175, -3.854], [-3.854, -1.362, -3.854], [-9.634, -8.175, -3.854], [-7.708, -1.362, -3.854], [-3.854, 0.0, -1.927], [-5.781, -4.088, -1.927], [0.0, 0.0, -1.927], [-1.927, -4.088, -1.927], [-3.854, -5.45, -1.927], [-5.781, -9.538, -1.927], [-7.708, -5.45, -1.927], [-9.634, -9.538, -1.927], [-5.781, -8.175, 0.0], [-3.854, -1.362, 0.0], [-9.634, -8.175, 0.0], [-7.708, -1.362, 0.0], [-1.927, -2.725, 0.0], [-3.854, -6.812, 0.0], [-5.781, -2.725, 0.0], [-7.708, -6.812, 0.0], [-3.854, -5.45, 1.927], [-5.781, -9.538, 1.927], [-7.708, -5.45, 1.927], [-9.634, -9.538, 1.927], [-7.708, 0.0, 1.927], [-1.927, -4.088, 1.927], [-3.854, 0.0, 1.927], [-5.781, -4.088, 1.927], [-1.927, -2.725, 3.854], [-3.854, -6.812, 3.854], [-5.781, -2.725, 3.854], [-7.708, -6.812, 3.854], [-9.634, -8.175, 3.854], [-7.708, -1.362, 3.854], [-5.781, -8.175, 3.854], [-3.854, -1.362, 3.854], [-7.717, -0.028, 5.778], [-1.917, -4.073, 5.819], [-3.864, -0.001, 5.785], [-5.808, -4.051, 5.817], [-7.687, -5.483, 5.837], [-9.64, -9.552, 5.749], [-3.866, -5.386, 5.733], [-5.777, -9.56, 5.75], [-3.837, -6.797, 7.567], [-3.924, -1.307, 7.758], [-7.795, -1.31, 7.754], [-7.565, -6.916, 7.763], [-9.601, -8.109, 7.605], [-1.983, -2.707, 7.779], [-5.836, -2.712, 7.802], [-5.574, -8.456, 7.824], [-4.5, -10.553, 9.396], [-3.652, -5.561, 9.526], [-9.986, -9.396, 9.523], [-7.813, -5.502, 9.653], [-4.243, -0.151, 9.827], [-5.666, -4.18, 9.773], [-1.883, -3.93, 9.807], [-2.692, -7.505, 11.07], [-5.173, -2.239, 11.207], [-5.772, -8.262, 11.057], [-8.269, -6.793, 11.69], [-2.131, -1.25, 12.187], [-10.274, -10.378, 12.21], [-3.163, -4.852, 12.543], [-7.089, -4.316, 12.58], [-3.634, -7.85, 13.875], [-5.112, -2.173, 13.725], [-4.961, -9.857, 13.998], [-4.367, -0.049, 14.203], [-5.216, -6.022, 14.431], [-9.135, -3.488, 14.597], [-10.471, -10.232, 16.019], [-7.391, -8.062, 14.452], [-10.553, -5.579, 16.195], [-6.57, -3.901, 16.124], [-2.407, -1.138, 16.04], [-5.107, -1.388, 19.742], [-5.04, -10.077, 19.868], [-8.89, -7.871, 19.649], [-5.093, -5.695, 19.934], [-8.959, -3.5, 19.817], [-3.724, -3.506, 23.782], [-7.595, -1.343, 23.737], [-7.573, -10.007, 23.787], [-3.731, -7.853, 23.794], [-7.586, -5.752, 23.811]]}}, {"contact_face": "(100)", "contact_strains_percent": [-0.1, -5.8], "area_angstrom2": 105.0, "formula": "Ga60P64Sr30", "electron_barrier_eV": 0.82, "hole_barrier_eV": 1.42, "interface_energy_J_per_m2": -1.41, "k_mesh": [4, 2, 1], "largest_force_eV_per_angstrom": 0.114, "relaxation_settled": true, "thickest_mixed_layer_angstrom": 4.8, "contact_atoms": 30, "contact_atoms_over_3.6_angstrom_from_the_semiconductors": 2, "structure_from_the_learned_potential": {"lattice_angstrom": [[-7.707, 5.45, 0.0], [-3.854, -10.9, 0.0], [-0.542, -3.2, 37.089]], "species": ["P", "P", "P", "Ga", "P", "Sr", "Sr", "Sr", "Sr", "Sr", "Ga", "Ga", "Sr", "P", "P", "P", "P", "Ga", "P", "Ga", "Ga", "Ga", "Ga", "Ga", "Ga", "Ga", "Ga", "Ga", "P", "P", "P", "P", "P", "Ga", "P", "Ga", "P", "Ga", "P", "Ga", "P", "Ga", "P", "Ga", "P", "Ga", "P", "Ga", "P", "Ga", "P", "Ga", "P", "Ga", "P", "Ga", "P", "Ga", "P", "Ga", "P", "Ga", "P", "Ga", "P", "Ga", "P", "Ga", "P", "Ga", "P", "Ga", "P", "Ga", "P", "Ga", "P", "Ga", "P", "Ga", "P", "Ga", "P", "Ga", "P", "Ga", "P", "Ga", "P", "Ga", "P", "Ga", "P", "Ga", "P", "Ga", "P", "Ga", "P", "Ga", "P", "Ga", "P", "P", "P", "P", "P", "Ga", "P", "Ga", "Ga", "Ga", "Ga", "Ga", "Ga", "Ga", "Ga", "Ga", "P", "P", "P", "P", "P", "Ga", "Sr", "Ga", "Sr", "P", "Sr", "Sr", "Sr", "Sr", "P", "P", "Sr", "Sr", "Sr", "Sr", "Sr", "Sr", "P", "P", "Sr", "Sr", "Sr", "Sr", "Sr", "Sr", "Sr", "Sr", "Sr", "Sr", "Sr", "Sr"], "cartesian_positions_angstrom": [[-6.387, -5.02, -15.623], [-2.632, -3.131, -14.659], [-6.1, 3.967, -14.112], [-8.458, -1.764, -13.94], [-6.448, -0.498, -13.025], [-7.764, -5.152, -12.772], [-4.272, 1.659, -12.283], [-3.631, -8.87, -12.125], [-7.794, 2.596, -11.794], [-3.994, -2.562, -11.826], [-1.896, -0.276, -11.481], [-5.91, -7.06, -11.21], [-7.888, -1.885, -10.786], [-2.056, -4.18, -9.836], [-9.56, -4.249, -9.823], [-5.798, -3.931, -9.782], [-5.783, -9.186, -9.788], [-4.093, -5.701, -9.846], [-5.758, 1.507, -9.666], [-7.775, 5.401, -9.69], [-3.772, 0.038, -9.646], [-7.51, -5.651, -9.65], [-7.746, 0.567, -8.955], [-1.96, -2.78, -7.788], [-9.694, -2.833, -7.807], [-5.725, -2.701, -7.764], [-5.736, 2.807, -7.675], [-5.763, -8.159, -7.613], [-7.746, 4.087, -7.74], [-3.85, -6.819, -7.749], [-3.81, -1.314, -7.726], [-7.733, -1.386, -7.677], [-7.658, -6.782, -7.625], [-3.851, 0.006, -5.756], [-5.756, -4.055, -5.817], [-7.684, -5.407, -5.738], [-5.782, 1.371, -5.794], [0.001, -0.018, -5.776], [-1.943, -4.08, -5.806], [-3.847, -5.467, -5.791], [-5.77, -9.567, -5.763], [-7.723, 0.026, -5.725], [-9.637, -4.092, -5.811], [-5.781, -8.175, -3.854], [-3.854, -1.362, -3.854], [-5.781, -2.725, -3.854], [-7.708, -6.812, -3.854], [-9.634, -2.725, -3.854], [-7.708, 4.088, -3.854], [-1.927, -2.725, -3.854], [-3.854, -6.812, -3.854], [-5.781, 2.725, -3.854], [-7.708, -1.362, -3.854], [-3.854, -5.45, -1.927], [-5.781, -9.538, -1.927], [-3.854, 0.0, -1.927], [-5.781, -4.088, -1.927], [-7.708, 0.0, -1.927], [-9.634, -4.088, -1.927], [-3.854, -10.9, -1.927], [-1.927, -4.088, -1.927], [-7.708, -5.45, -1.927], [-5.781, 1.362, -1.927], [-1.927, -2.725, 0.0], [-3.854, -6.812, 0.0], [-5.781, -8.175, 0.0], [-3.854, -1.362, 0.0], [-5.781, 2.725, 0.0], [-7.708, -1.362, 0.0], [-9.634, -2.725, 0.0], [-7.708, 4.088, 0.0], [-5.781, -2.725, 0.0], [-7.708, -6.812, 0.0], [-3.854, -10.9, 1.927], [-1.927, -4.088, 1.927], [-3.854, -5.45, 1.927], [-5.781, -9.538, 1.927], [-7.708, -5.45, 1.927], [-5.781, 1.362, 1.927], [-7.708, 0.0, 1.927], [-9.634, -4.088, 1.927], [-3.854, 0.0, 1.927], [-5.781, -4.088, 1.927], [-9.634, -2.725, 3.854], [-7.708, 4.088, 3.854], [-1.927, -2.725, 3.854], [-3.854, -6.812, 3.854], [-5.781, -2.725, 3.854], [-7.708, -6.812, 3.854], [-5.781, 2.725, 3.854], [-7.708, -1.362, 3.854], [-5.781, -8.175, 3.854], [-3.854, -1.362, 3.854], [-7.718, 0.058, 5.703], [-9.642, -4.074, 5.796], [-3.87, -10.886, 5.741], [-1.956, -4.068, 5.838], [-3.84, -0.047, 5.816], [-5.78, -4.083, 5.805], [-7.697, -5.442, 5.76], [-5.759, 1.321, 5.734], [-3.863, -5.458, 5.78], [-5.78, -9.545, 5.797], [-7.705, 4.069, 7.617], [-7.679, -6.907, 7.614], [-7.709, -1.279, 7.609], [-3.881, -6.786, 7.809], [-5.807, 2.72, 7.582], [-3.903, -1.378, 7.835], [-9.576, -2.692, 7.703], [-5.859, -2.719, 7.733], [-1.931, -2.732, 7.814], [-5.764, -8.303, 7.804], [-3.992, -4.893, 9.209], [-7.372, 5.332, 9.554], [-7.542, -0.13, 9.614], [-7.917, -5.792, 9.612], [-3.964, 0.112, 9.694], [-9.506, -4.01, 9.63], [-5.825, 1.635, 9.647], [-1.766, 1.201, 9.754], [-6.056, -3.996, 9.802], [-1.921, -4.041, 9.978], [-6.025, 3.761, 11.195], [-10.256, -1.598, 11.112], [-6.769, -1.884, 11.487], [-1.565, -1.212, 11.671], [-4.52, -0.686, 11.945], [-3.255, 2.456, 11.929], [-7.193, 1.02, 12.361], [-8.078, -4.731, 12.396], [-4.294, -3.698, 12.506], [-4.972, -6.647, 12.996], [-2.98, -6.174, 14.004], [-6.169, 3.596, 15.212], [-4.017, -0.159, 15.027], [-2.216, -3.848, 15.734], [-7.841, -1.912, 15.037], [-5.93, -5.591, 15.65], [-3.905, -8.9, 14.984], [-8.86, -4.644, 15.306], [-4.998, -2.835, 15.484], [-7.119, 0.739, 18.507], [-4.906, -2.692, 18.424], [-3.288, -6.528, 19.304], [-8.888, -4.419, 18.298], [-7.098, -8.323, 18.513], [-1.099, -0.799, 18.521], [-8.012, -1.937, 21.849], [-6.092, -5.385, 21.714], [-4.237, -9.098, 22.38], [-5.989, 3.566, 21.303], [-4.116, -0.042, 21.438], [-1.843, -3.715, 22.217]]}, "structure_relaxed_in_r2scan": {"lattice_angstrom": [[-7.707, 5.45, 0.0], [-3.854, -10.9, 0.0], [-0.599, -3.185, 37.148]], "species": ["P", "P", "P", "Ga", "P", "Sr", "Sr", "Sr", "Sr", "Sr", "Ga", "Ga", "Sr", "P", "P", "P", "P", "Ga", "P", "Ga", "Ga", "Ga", "Ga", "Ga", "Ga", "Ga", "Ga", "Ga", "P", "P", "P", "P", "P", "Ga", "P", "Ga", "P", "Ga", "P", "Ga", "P", "Ga", "P", "Ga", "P", "Ga", "P", "Ga", "P", "Ga", "P", "Ga", "P", "Ga", "P", "Ga", "P", "Ga", "P", "Ga", "P", "Ga", "P", "Ga", "P", "Ga", "P", "Ga", "P", "Ga", "P", "Ga", "P", "Ga", "P", "Ga", "P", "Ga", "P", "Ga", "P", "Ga", "P", "Ga", "P", "Ga", "P", "Ga", "P", "Ga", "P", "Ga", "P", "Ga", "P", "Ga", "P", "Ga", "P", "Ga", "P", "Ga", "P", "P", "P", "P", "P", "Ga", "P", "Ga", "Ga", "Ga", "Ga", "Ga", "Ga", "Ga", "Ga", "Ga", "P", "P", "P", "P", "P", "Ga", "Sr", "Ga", "Sr", "P", "Sr", "Sr", "Sr", "Sr", "P", "P", "Sr", "Sr", "Sr", "Sr", "Sr", "Sr", "P", "P", "Sr", "Sr", "Sr", "Sr", "Sr", "Sr", "Sr", "Sr", "Sr", "Sr", "Sr", "Sr"], "cartesian_positions_angstrom": [[-6.386, -5.001, -15.603], [-2.574, -3.118, -14.691], [-6.044, 3.92, -14.086], [-8.415, -1.763, -13.923], [-6.43, -0.515, -13.023], [-7.722, -5.175, -12.821], [-4.307, 1.619, -12.328], [-3.615, -8.792, -12.137], [-7.818, 2.482, -11.889], [-4.038, -2.59, -11.929], [-1.867, -0.292, -11.509], [-5.954, -7.087, -11.163], [-7.893, -1.844, -10.774], [-2.078, -4.178, -9.845], [-9.585, -4.209, -9.779], [-5.803, -3.935, -9.776], [-5.816, -9.208, -9.806], [-4.079, -5.686, -9.836], [-5.769, 1.48, -9.683], [-7.751, 5.361, -9.732], [-3.798, -0.042, -9.702], [-7.554, -5.6, -9.645], [-7.763, 0.602, -8.919], [-1.953, -2.783, -7.807], [-9.685, -2.824, -7.801], [-5.738, -2.698, -7.781], [-5.742, 2.79, -7.712], [-5.768, -8.175, -7.648], [-7.741, 4.092, -7.734], [-3.859, -6.825, -7.731], [-3.819, -1.319, -7.72], [-7.736, -1.374, -7.657], [-7.663, -6.785, -7.631], [-3.853, 0.004, -5.774], [-5.765, -4.058, -5.811], [-7.695, -5.413, -5.754], [-5.779, 1.377, -5.796], [-0.002, -0.017, -5.792], [-1.948, -4.072, -5.804], [-3.854, -5.466, -5.806], [-5.776, -9.559, -5.763], [-7.723, 0.037, -5.736], [-9.641, -4.086, -5.795], [-5.781, -8.175, -3.854], [-3.854, -1.362, -3.854], [-5.781, -2.725, -3.854], [-7.708, -6.812, -3.854], [-9.634, -2.725, -3.854], [-7.708, 4.088, -3.854], [-1.927, -2.725, -3.854], [-3.854, -6.812, -3.854], [-5.781, 2.725, -3.854], [-7.708, -1.362, -3.854], [-3.854, -5.45, -1.927], [-5.781, -9.538, -1.927], [-3.854, 0.0, -1.927], [-5.781, -4.088, -1.927], [-7.708, 0.0, -1.927], [-9.634, -4.088, -1.927], [-3.854, -10.9, -1.927], [-1.927, -4.088, -1.927], [-7.708, -5.45, -1.927], [-5.781, 1.362, -1.927], [-1.927, -2.725, 0.0], [-3.854, -6.812, 0.0], [-5.781, -8.175, 0.0], [-3.854, -1.362, 0.0], [-5.781, 2.725, 0.0], [-7.708, -1.362, 0.0], [-9.634, -2.725, 0.0], [-7.708, 4.088, 0.0], [-5.781, -2.725, 0.0], [-7.708, -6.812, 0.0], [-3.854, -10.9, 1.927], [-1.927, -4.088, 1.927], [-3.854, -5.45, 1.927], [-5.781, -9.538, 1.927], [-7.708, -5.45, 1.927], [-5.781, 1.362, 1.927], [-7.708, 0.0, 1.927], [-9.634, -4.088, 1.927], [-3.854, 0.0, 1.927], [-5.781, -4.088, 1.927], [-9.634, -2.725, 3.854], [-7.708, 4.088, 3.854], [-1.927, -2.725, 3.854], [-3.854, -6.812, 3.854], [-5.781, -2.725, 3.854], [-7.708, -6.812, 3.854], [-5.781, 2.725, 3.854], [-7.708, -1.362, 3.854], [-5.781, -8.175, 3.854], [-3.854, -1.362, 3.854], [-7.727, 0.042, 5.737], [-9.632, -4.073, 5.795], [-3.866, -10.879, 5.746], [-1.953, -4.065, 5.831], [-3.836, -0.034, 5.82], [-5.782, -4.077, 5.804], [-7.692, -5.448, 5.776], [-5.766, 1.324, 5.737], [-3.864, -5.458, 5.799], [-5.778, -9.532, 5.794], [-7.706, 4.07, 7.596], [-7.674, -6.89, 7.629], [-7.712, -1.29, 7.646], [-3.873, -6.797, 7.797], [-5.797, 2.731, 7.594], [-3.902, -1.358, 7.807], [-9.593, -2.704, 7.731], [-5.843, -2.727, 7.752], [-1.939, -2.729, 7.825], [-5.759, -8.29, 7.817], [-3.951, -4.87, 9.17], [-7.412, 5.324, 9.535], [-7.563, -0.06, 9.632], [-7.842, -5.737, 9.634], [-3.958, 0.104, 9.698], [-9.525, -4.04, 9.648], [-5.805, 1.65, 9.657], [-1.778, 1.21, 9.752], [-6.006, -3.99, 9.793], [-1.896, -4.002, 9.94], [-6.049, 3.745, 11.186], [-10.267, -1.594, 11.106], [-6.736, -1.883, 11.45], [-1.573, -1.138, 11.807], [-4.545, -0.734, 11.899], [-3.26, 2.466, 11.974], [-7.2, 1.021, 12.455], [-8.028, -4.725, 12.459], [-4.242, -3.71, 12.511], [-4.962, -6.64, 12.97], [-2.981, -6.168, 13.967], [-6.25, 3.608, 15.239], [-3.997, -0.166, 15.082], [-2.227, -3.843, 15.73], [-7.847, -1.883, 15.086], [-5.955, -5.647, 15.672], [-3.926, -8.88, 15.01], [-8.889, -4.647, 15.299], [-5.018, -2.882, 15.435], [-7.072, 0.769, 18.464], [-4.944, -2.73, 18.402], [-3.271, -6.505, 19.295], [-8.905, -4.472, 18.314], [-7.08, -8.296, 18.575], [-1.145, -0.82, 18.553], [-8.0, -1.939, 21.847], [-6.104, -5.347, 21.697], [-4.208, -9.12, 22.231], [-6.013, 3.597, 21.327], [-4.111, -0.04, 21.451], [-1.817, -3.685, 22.212]]}}, {"contact_face": "(110)", "contact_strains_percent": [3.2, 3.2], "area_angstrom2": 84.0, "formula": "Ga50P55Sr22", "electron_barrier_eV": 1.13, "hole_barrier_eV": 1.1, "interface_energy_J_per_m2": -1.47, "rough_electron_barriers_at_the_semiconductors_upper_and_lower_faces_from_the_field_in_its_middle_eV": [0.73, 1.54], "k_mesh": [4, 4, 1], "largest_force_eV_per_angstrom": 0.089, "relaxation_settled": true, "thickest_mixed_layer_angstrom": 4.4, "contact_atoms": 22, "contact_atoms_over_3.6_angstrom_from_the_semiconductors": 0, "structure_from_the_learned_potential": {"lattice_angstrom": [[7.707, 0.0, 0.0], [0.0, 10.9, 0.0], [1.016, -5.067, 36.503]], "species": ["Sr", "P", "Sr", "Ga", "P", "P", "P", "Sr", "Sr", "Sr", "P", "Sr", "Ga", "P", "Sr", "Ga", "P", "P", "P", "Ga", "Ga", "Ga", "Ga", "Ga", "Ga", "Ga", "P", "Ga", "P", "P", "P", "Ga", "P", "Ga", "P", "Ga", "P", "Ga", "P", "Ga", "P", "Ga", "P", "Ga", "P", "Ga", "P", "Ga", "P", "Ga", "P", "Ga", "P", "Ga", "P", "Ga", "P", "Ga", "P", "Ga", "P", "Ga", "P", "Ga", "P", "Ga", "P", "Ga", "P", "Ga", "P", "Ga", "P", "Ga", "P", "Ga", "P", "Ga", "P", "Ga", "P", "Ga", "P", "Ga", "P", "Ga", "P", "P", "P", "P", "P", "Ga", "Ga", "Ga", "Ga", "Ga", "Ga", "Ga", "Ga", "P", "P", "P", "P", "Ga", "P", "P", "Ga", "Ga", "Sr", "Sr", "Sr", "Sr", "P", "P", "P", "Sr", "P", "Sr", "Sr", "Sr", "Sr", "Sr", "Sr", "Sr", "Sr", "Sr", "Sr"], "cartesian_positions_angstrom": [[3.328, 7.848, -16.27], [4.903, 5.476, -15.274], [0.394, 0.279, -14.531], [5.102, 9.317, -14.206], [5.589, 6.944, -13.647], [1.323, 2.926, -13.439], [2.505, 9.091, -13.605], [2.853, 5.738, -12.894], [6.482, 4.202, -12.777], [3.503, 1.029, -12.503], [6.154, 10.57, -12.383], [0.203, 8.274, -11.674], [1.565, 3.273, -11.081], [4.076, 3.632, -11.128], [4.238, 8.633, -10.963], [5.386, 1.988, -9.827], [1.572, 1.334, -9.722], [2.134, 6.764, -9.779], [6.072, 6.638, -9.728], [0.35, 5.166, -9.692], [7.177, 0.309, -9.819], [4.091, 5.351, -9.479], [3.675, 0.458, -9.199], [5.904, 8.054, -7.771], [1.902, 8.184, -7.832], [1.906, 2.671, -7.655], [7.661, 9.601, -7.923], [5.782, 2.815, -7.588], [3.879, 9.486, -7.78], [0.057, 4.096, -7.629], [3.821, 4.1, -7.548], [0.014, -0.057, -5.832], [5.769, 6.818, -5.782], [0.012, 5.484, -5.745], [5.817, 1.335, -5.779], [3.898, -0.033, -5.782], [1.891, 6.894, -5.826], [3.799, 5.515, -5.718], [1.952, 1.292, -5.774], [1.927, 2.725, -3.854], [0.0, 9.538, -3.854], [1.927, 8.175, -3.854], [0.0, 4.088, -3.854], [5.781, 2.725, -3.854], [3.854, 9.538, -3.854], [5.781, 8.175, -3.854], [3.854, 4.088, -3.854], [3.854, 5.45, -1.927], [1.927, 1.362, -1.927], [3.854, 0.0, -1.927], [1.927, 6.812, -1.927], [0.0, 5.45, -1.927], [5.781, 1.362, -1.927], [0.0, 0.0, -1.927], [5.781, 6.812, -1.927], [5.781, 8.175, 0.0], [3.854, 4.088, 0.0], [5.781, 2.725, 0.0], [3.854, 9.538, 0.0], [1.927, 8.175, 0.0], [0.0, 4.088, 0.0], [1.927, 2.725, 0.0], [0.0, 9.538, 0.0], [0.0, 0.0, 1.927], [5.781, 6.812, 1.927], [0.0, 5.45, 1.927], [5.781, 1.362, 1.927], [3.854, 0.0, 1.927], [1.927, 6.812, 1.927], [3.854, 5.45, 1.927], [1.927, 1.362, 1.927], [1.927, 2.725, 3.854], [0.0, 9.538, 3.854], [1.927, 8.175, 3.854], [0.0, 4.088, 3.854], [5.781, 2.725, 3.854], [3.854, 9.538, 3.854], [5.781, 8.175, 3.854], [3.854, 4.088, 3.854], [3.846, 5.501, 5.732], [1.933, 1.303, 5.765], [3.877, -0.036, 5.779], [1.921, 6.857, 5.829], [-0.001, 5.5, 5.728], [5.771, 1.356, 5.784], [-0.024, -0.018, 5.77], [5.778, 6.84, 5.836], [3.829, 4.114, 7.613], [0.005, 4.059, 7.569], [7.673, 9.524, 7.727], [3.878, 9.507, 7.742], [1.932, 2.709, 7.621], [5.75, 2.746, 7.685], [1.919, 8.212, 7.798], [5.782, 8.072, 7.884], [7.624, 11.002, 9.51], [3.745, 5.292, 9.614], [3.867, 10.969, 9.553], [0.199, 5.147, 9.58], [5.72, 1.524, 9.695], [1.934, 1.514, 9.684], [1.914, 6.914, 9.792], [5.824, 6.605, 9.908], [2.119, 3.756, 10.888], [7.616, 9.857, 11.572], [3.868, 9.754, 11.585], [5.797, 8.326, 11.916], [1.86, 8.561, 11.747], [7.538, 2.107, 12.006], [4.171, 1.794, 12.511], [3.835, 5.9, 12.623], [0.073, 5.866, 12.394], [1.971, 3.512, 13.391], [5.887, 4.181, 13.828], [1.724, 7.527, 14.176], [7.713, 9.928, 14.529], [5.416, 0.763, 15.648], [-0.106, 2.888, 15.874], [4.025, 9.31, 14.482], [6.564, 6.511, 15.57], [3.868, 3.558, 15.79], [2.908, 0.398, 17.308], [6.64, 10.271, 18.294], [2.245, 7.089, 17.334], [0.538, 2.348, 20.45], [3.468, 9.481, 20.556], [5.892, 6.136, 19.441]]}, "structure_relaxed_in_r2scan": {"lattice_angstrom": [[7.707, 0.0, 0.0], [0.0, 10.9, 0.0], [1.103, -4.886, 36.669]], "species": ["Sr", "P", "Sr", "Ga", "P", "P", "P", "Sr", "Sr", "Sr", "P", "Sr", "Ga", "P", "Sr", "Ga", "P", "P", "P", "Ga", "Ga", "Ga", "Ga", "Ga", "Ga", "Ga", "P", "Ga", "P", "P", "P", "Ga", "P", "Ga", "P", "Ga", "P", "Ga", "P", "Ga", "P", "Ga", "P", "Ga", "P", "Ga", "P", "Ga", "P", "Ga", "P", "Ga", "P", "Ga", "P", "Ga", "P", "Ga", "P", "Ga", "P", "Ga", "P", "Ga", "P", "Ga", "P", "Ga", "P", "Ga", "P", "Ga", "P", "Ga", "P", "Ga", "P", "Ga", "P", "Ga", "P", "Ga", "P", "Ga", "P", "Ga", "P", "P", "P", "P", "P", "Ga", "Ga", "Ga", "Ga", "Ga", "Ga", "Ga", "Ga", "P", "P", "P", "P", "Ga", "P", "P", "Ga", "Ga", "Sr", "Sr", "Sr", "Sr", "P", "P", "P", "Sr", "P", "Sr", "Sr", "Sr", "Sr", "Sr", "Sr", "Sr", "Sr", "Sr", "Sr"], "cartesian_positions_angstrom": [[3.116, 7.647, -16.393], [4.781, 5.302, -15.349], [0.49, 0.287, -14.74], [4.875, 9.07, -14.46], [5.55, 6.737, -13.779], [1.332, 2.907, -13.421], [2.402, 8.972, -13.746], [2.844, 5.686, -12.828], [6.382, 3.955, -12.908], [3.394, 1.003, -12.439], [5.952, 10.526, -13.043], [0.031, 8.27, -11.964], [1.547, 3.267, -11.025], [4.076, 3.622, -11.098], [4.208, 8.777, -10.97], [5.732, 1.877, -10.172], [1.693, 1.404, -9.576], [2.102, 6.84, -9.802], [6.035, 6.723, -9.756], [0.312, 5.235, -9.699], [7.595, -0.08, -10.057], [4.061, 5.405, -9.512], [3.913, 0.596, -9.229], [5.935, 8.128, -7.774], [1.939, 8.227, -7.81], [1.875, 2.758, -7.615], [7.73, 9.628, -7.816], [5.674, 2.676, -7.746], [3.927, 9.557, -7.79], [-0.05, 4.077, -7.662], [3.822, 4.126, -7.573], [0.02, -0.034, -5.814], [5.775, 6.84, -5.788], [-0.005, 5.477, -5.782], [5.814, 1.358, -5.782], [3.903, -0.012, -5.782], [1.91, 6.874, -5.821], [3.828, 5.516, -5.732], [1.953, 1.327, -5.757], [1.927, 2.725, -3.854], [0.0, 9.538, -3.854], [1.927, 8.175, -3.854], [0.0, 4.088, -3.854], [5.781, 2.725, -3.854], [3.854, 9.538, -3.854], [5.781, 8.175, -3.854], [3.854, 4.088, -3.854], [3.854, 5.45, -1.927], [1.927, 1.362, -1.927], [3.854, 0.0, -1.927], [1.927, 6.812, -1.927], [0.0, 5.45, -1.927], [5.781, 1.362, -1.927], [0.0, 0.0, -1.927], [5.781, 6.812, -1.927], [5.781, 8.175, 0.0], [3.854, 4.088, 0.0], [5.781, 2.725, 0.0], [3.854, 9.538, 0.0], [1.927, 8.175, 0.0], [0.0, 4.088, 0.0], [1.927, 2.725, 0.0], [0.0, 9.538, 0.0], [0.0, 0.0, 1.927], [5.781, 6.812, 1.927], [0.0, 5.45, 1.927], [5.781, 1.362, 1.927], [3.854, 0.0, 1.927], [1.927, 6.812, 1.927], [3.854, 5.45, 1.927], [1.927, 1.362, 1.927], [1.927, 2.725, 3.854], [0.0, 9.538, 3.854], [1.927, 8.175, 3.854], [0.0, 4.088, 3.854], [5.781, 2.725, 3.854], [3.854, 9.538, 3.854], [5.781, 8.175, 3.854], [3.854, 4.088, 3.854], [3.853, 5.494, 5.738], [1.933, 1.304, 5.765], [3.884, -0.031, 5.783], [1.925, 6.854, 5.829], [-0.0, 5.491, 5.736], [5.776, 1.372, 5.801], [-0.028, -0.02, 5.778], [5.782, 6.843, 5.834], [3.834, 4.11, 7.619], [0.013, 4.065, 7.589], [7.677, 9.535, 7.738], [3.886, 9.525, 7.746], [1.937, 2.702, 7.633], [5.76, 2.746, 7.73], [1.926, 8.229, 7.79], [5.786, 8.074, 7.888], [7.644, 11.0, 9.551], [3.72, 5.323, 9.603], [3.874, 10.974, 9.581], [0.212, 5.234, 9.564], [5.741, 1.522, 9.741], [1.938, 1.524, 9.699], [1.92, 6.951, 9.796], [5.819, 6.609, 9.894], [2.074, 3.762, 10.881], [7.634, 9.831, 11.606], [3.885, 9.733, 11.596], [5.813, 8.301, 11.889], [1.874, 8.532, 11.801], [7.54, 2.021, 12.141], [4.147, 1.768, 12.56], [3.859, 5.86, 12.647], [0.065, 5.824, 12.465], [1.979, 3.543, 13.336], [5.891, 4.121, 13.843], [1.753, 7.504, 14.158], [7.692, 9.845, 14.62], [5.402, 0.751, 15.571], [-0.107, 2.788, 15.926], [4.041, 9.272, 14.484], [6.472, 6.405, 15.745], [3.84, 3.476, 15.796], [3.015, 0.299, 17.341], [6.712, 10.184, 18.432], [2.292, 7.02, 17.34], [0.374, 2.48, 20.393], [3.388, 9.608, 20.686], [5.855, 6.202, 19.701]]}}], "notes_on_the_results": {"notes": ["in cell 3 the two interfaces together are rich in the semiconductor's anions, as the search could choose among a face's endings and add atoms; a real contact with fewer to draw on could have another barrier", "in cell 3 none of the contact's atoms is clear of the semiconductor's, so the Fermi level is the reacted layer's, which needn't be a metal", "in all of its cells the two crystals have mixed, so the interface isn't abrupt: the barrier there is that of the mixed layer found, and not of the contact's own crystal and face, and the interface energy includes the heat of that reaction, as far as this thin cell and short search let it go", "the search could add or remove atoms at the chemical potentials given, as if from a reservoir, and the interface energy includes what that gained; had the two crystals been their only source, with pure elements left over, the same cells would give −1.34 J/m², or less if those elements reacted in turn", "in cell 3 the thin contact has sheared, changed its structure or lost its order, as most atoms in its middle have left its crystal's sites, and the interface energy includes what that gained"]}, "run_times": ["structure search with the learned potential PET-MAD, 3 runs (127 to 154 atoms): 532 to 720 s each on 16 vCPUs (AMD EPYC, Intel Xeon).", "r²SCAN relaxation in our DFT code, 3 runs (127 to 154 atoms): 170 to 246 s each on 16 vCPUs (AMD EPYC).", "r²SCAN single point in our DFT code (128 atoms): 682 s on 16 vCPUs (AMD EPYC).", "r²SCAN single point in our DFT code, 2 runs (127 to 154 atoms): 140 to 182 s each on 16 vCPUs (AMD EPYC)."]}